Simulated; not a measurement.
{"formula": "NaSbF6", "space_group": "Fm-3m", "property": "quasiparticle band gap", "method": {"name": "G₀W₀ from r²SCAN, without phonons or spin–orbit coupling, but for the values that name the coupling", "program": "dft", "known_error": "In our tests on 11 crystals to which it gave over 7 eV, G₀W₀ from r²SCAN missed the measured band gap by 0.45 eV on average and by up to 0.9, and was too wide in all five oxides and too narrow in three of four fluorides."}, "notes": ["For the gap with spin–orbit coupling, each band edge is moved as the coupling moves it in r²SCAN.", "Excitons absorb light below this gap: in our calculations on halides by 0.1 eV in a network with a narrow gap, as in PbI₂, and by 0.5 to 2.3 eV where the gap is wide or the complexes are separate, as in NaCl, LiF and Cs₂TiBr₆.", "The DFT code gives the quasiparticle levels, and our own scripts extrapolate them in plane waves and k-points and interpolate them onto a denser mesh of k-points.", "The remaining notes are on the crystal's structure and ground state.", "A real form can lie above another if it is made at high pressure or temperature. DFT can also misrank two forms, as r²SCAN puts rutile above anatase, and hcp Co above bcc."], "caution": "Some of these results are doubtful; see the notes after them.", "values": {"band_gap_eV": 11.08, "gap_type": "direct, or nearly so", "valence_top_at": "Γ", "conduction_bottom_at": "Γ", "least_direct_gap_eV": 11.08, "numerical_error_eV": 0.11, "quasiparticle_weight_at_valence_top": 0.81, "quasiparticle_weight_at_conduction_bottom": 0.89, "gap_between_the_same_states_in_r²SCAN_eV": 6.26, "gap_between_the_same_states_with_bare_exchange_eV": 18.3, "band_gap_with_spin_orbit_eV": 11.07, "least_direct_gap_with_spin_orbit_eV": 11.07}, "structure": {"cell": {"a": 8.315}, "sites": [["Na", "4a", 0, 0, 0], ["Sb", "4b", 0.5, 0.5, 0.5], ["F", "24e", 0.2726, 0, 0]], "relaxed_in": "r²SCAN", "starting_structure": "a calculated one from the Materials Project"}, "ground_state": {"method": "r²SCAN", "program": "dft", "energy_above_hull_meV_per_atom": 7, "band_gap_eV": 6.26, "band_gap_with_spin_orbit_eV": 6.25, "magnetic_order": "none"}, "notes_on_the_results": {"notes": ["Other k-points, in another valley or along a flat band, lie so near an edge in energy that whether the gap is direct is too close to tell. Taken at face value, the valence band is about as high at X as at Γ.", "On 64 k-points, with the screening and the empty bands cut off at 100 eV, G₀W₀'s gap is an unconverged 10.71 eV. Extrapolating the mesh, from 16 and 64 points, changes that by −0.01 eV. Extrapolating the basis, by runs with harder PAW files and cutoffs of up to 260 eV on a coarser mesh, and by a remainder that is fitted to higher cutoffs in small cells, changes it by +0.38 eV. The numerical error is about ±0.11 eV, mostly from the basis.", "Leaving out phonons usually makes so wide a gap wider than the real one, but G₀W₀ itself can fall short here, and the two errors then partly cancel: against measured gaps with the phonons' narrowing removed, G₀W₀ from r²SCAN was 0.3 eV too narrow in MgO and 0.9 in LiF.", "Spin–orbit coupling changes r²SCAN's gap by under 0.02 eV.", "The remaining notes are on the crystal's structure and ground state.", "The crystal lies 7 meV per atom above another structure of this formula, one built by analogy with a form of NaBiF₆, in space group R-3."]}, "run_times": {"this_property": ["G₀W₀@r²SCAN quasiparticle energies with their ground state, 6 runs (8 atoms): from 8 s (4 k-points, 359 bands, 100 eV screening cutoff) to 46 s (4 k-points, 1,404 bands, 260 eV screening cutoff) on 4 vCPUs (Intel Xeon), summing to 2.1 min.", "r²SCAN single point with band energies (8 atoms, 4×4×4 k-mesh, bands at 4 k-points): 5 s on 4 vCPUs (Intel Xeon).", "r²SCAN+SOC single point with band energies (8 atoms, 4×4×4 k-mesh, with a search for the band edges over many further k-points): 6 s on 16 vCPUs (Intel Xeon).", "Together these used 10 vCPU-minutes."]}}